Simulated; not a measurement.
{"formula": "BaAs3", "space_group": "C2/m", "property": "phonon-limited electrical resistivity", "method": {"name": "An attempt at harmonic phonons and their coupling to the electrons by linear response in r²SCAN, without spin–orbit coupling, and then at the Boltzmann equation, whose result our own script scales to the converged plasma energy", "program": "dft"}, "notes": ["The second relaxation and the linear response have no dispersion forces."], "caution": "Some of these results are doubtful; see the notes after them.", "values": {"resistivity_300K_microohm_cm": null}, "structure": {"cell": {"a": 10.164, "b": 7.783, "c": 6.046, "beta": 113.39}, "sites": [["Ba", "4i", 0.1634, 0, 0.3371], ["As", "4i", 0.4953, 0, 0.2027], ["As", "8j", 0.1391, 0.2348, 0.8173]], "relaxed_in": "r²SCAN+rVV10", "starting_structure": "a calculated one from the Materials Project"}, "ground_state": {"method": "r²SCAN+rVV10", "program": "dft", "energy_above_hull_meV_per_atom": 0, "magnetic_order": "none"}, "notes_on_the_results": {"notes": ["No value is given. It is a semimetal or a poor metal, with a plasma energy of 0.6 eV in r²SCAN, whose few carriers depend too much on the functional and the mesh.", "The run's numbers follow all the same. They may be far off.", "The DFT code relaxed the crystal again in r²SCAN, where its volume is 2.3% larger. Linear response gave its harmonic phonons and their coupling to the electrons, on a mesh that stands for a supercell 12 Å wide. The electrons' smearing of 0.4 eV, with which the phonons were calculated, can hide a weak charge-density wave. For the sums over the Fermi surface, the phonons and their coupling were interpolated onto a much denser mesh.", "By the Boltzmann equation, phonons give a perfect crystal 219 μΩ cm at 300 K, as the inverse of its mean conductivity. Its principal values are 113 along b, 289 at 10° to a and 702 at 13° to c.", "Carriers, in r²SCAN: a plasma energy of 0.56 eV, 0.05 states per eV per atom at the Fermi level, and a root mean square speed of 0.26 × 10⁶ m/s. The plasma energy is a root mean square over directions. Its principal values are 0.288 at 13° to c, 0.472 at 10° to a and 0.797 along b.", "Scattering: λ = 0.08, and λ_tr = 0.10 with each collision counted by how much it turns the current. Half of λ_tr comes from phonons under 9.3 meV. The lifetime, by Drude's formula, is 71.3 fs.", "In μΩ cm, the resistivity is 1207 λ_tr over the square of the plasma energy in eV, times 0.97 for how fully 300 K excites the phonons, and times 0.61 for the rest: the current favours the states that scatter least, and the bands change within kT of the Fermi level. With only the temperature and the phonons' excitation changed, as in Ziman's formula, it rises by 0.353% per K at 300 K, and falls to 41.9 μΩ cm at 77 K, where that formula errs high. Half of the resistivity at 77 K comes from phonons under 7.4 meV.", "The mean free path, weighted by the current, is 25.0 nm. A square wire 8 nm wide along b, the best of three directions at right angles, would have 292 μΩ cm, if its walls scatter every electron diffusely. Wires in other directions may differ: in our two tests on cubic metals, they gave up to 7% more in NiAl, and about twice as much in ReO₃.", "By Drude's formula, the resistivity is scaled from the plasma energy on the Fermi surface's mesh to the converged one. The mean free path isn't scaled, and its change with the mesh isn't given. With an eighth of the points on the mesh for the Fermi surface, the resistivity comes out 11% higher, and changes by up to 21% along single directions, and the wire's differs by 5%. That is usually mostly the coarser mesh's own error, and no error bar. The density of states on the mesh for the Fermi surface is 39% above the converged one, so λ is probably about as much too high. The figure that is given for the states at the Fermi level is the converged one, and not the mesh's. The phonons' own mesh wasn't refined. The phonons were calculated directly at none of the wavevectors that would double the primitive cell, so an instability there could be missed.", "The remaining notes are on the crystal's structure and ground state.", "Learned potentials relaxed some other structures of this formula and put them higher, and DFT didn't calculate them, so one may still be lower."], "on_the_method": {"known_error": "In our tests it gave 0.35 to 1.6 times the measured resistivities of 37 compounds, and typically 0.85 times. Those runs had passed the checks that this one failed."}}, "run_times": {"this_property": ["r²SCAN single point (8 atoms, 48 k-points): 7 s on 4 vCPUs (AMD EPYC).", "r²SCAN single point (8 atoms, 384 k-points): 10 s on 16 vCPUs (AMD EPYC).", "r²SCAN relaxation (8 atoms, 175 k-points, 7 steps): 12 s on 16 vCPUs (AMD EPYC).", "r²SCAN DFPT electron–phonon coupling with its ground state, Boltzmann resistivity and Eliashberg equations (8 atoms, 243 k-points, 9-point q-mesh, 4,608-point fine k- and q-mesh): 68 min on 60 vCPUs (Intel Xeon).", "Together these used 68 vCPU-hours."]}}